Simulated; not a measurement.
{"formula": "La2Cu2AsO2Se", "space_group": "P4mm", "property": "relaxed structure and formation energy", "method": {"name": "r²SCAN", "program": "dft", "known_error": "On compounds other than oxides and halides in our tests, it missed measured formation enthalpies by 0.06 eV per atom and volumes by 1.6% on average. Its competing phases and elements may have used any of our builds. Put on one zero, their energies agreed within 0.13 meV per atom in nine of ten, but about one magnetic run in fifty ended in another state."}, "notes": ["A learned potential took the relaxation's first steps, and DFT finished it. No distortion of lower symmetry was looked for, except any that an order of spins or orbitals brings, so the crystal may be unstable against one.", "The hull is built from a list of measured and predicted phases of these elements, in the same method. Most of those were relaxed by a learned potential and then loosely by DFT, which in a few left the potential's cell as it was.", "In our tests the cohesive energies of 22 transition metals missed by 0.4 eV per atom on average, and a compound carries its elements' errors in proportion.", "The states at the Fermi level are averaged over about 0.1 eV.", "A label such as La1 counts that element's sites, in the structure's order.", "Our list of phases has no other structure of this formula, so none was compared."], "structure": {"cell": {"a": 4.019, "c": 9.055}, "sites": [["La", "1a", 0, 0, 0], ["La", "1b", 0.5, 0.5, 0.2762], ["Cu", "2c", 0.5, 0, 0.6302], ["As", "1a", 0, 0, 0.4798], ["O", "2c", 0.5, 0, 0.1371], ["Se", "1b", 0.5, 0.5, 0.806]], "relaxed_in": "r²SCAN", "before_relaxation": {"source": "a calculated one from the Open Quantum Materials Database", "space_group": "P4mm", "cell": {"a": 4.024, "c": 8.946}, "sites": [["La", "1a", 0, 0, 0], ["La", "1b", 0.5, 0.5, 0.2778], ["Cu", "2c", 0.5, 0, 0.6342], ["As", "1a", 0, 0, 0.478], ["O", "2c", 0.5, 0, 0.1382], ["Se", "1b", 0.5, 0.5, 0.8096]]}}, "values": {"formation_energy_eV_per_atom": -2.073, "energy_above_hull_meV_per_atom": 51, "cohesive_energy_eV_per_atom": 5.41, "band_gap_eV": 0.0, "states_at_fermi_level_per_eV_per_atom": 0.21, "unenhanced_sommerfeld_coefficient_mJ_per_K2_per_mol_of_atoms": 0.49, "density_g_per_cm3": 6.71, "volume_Å3_per_atom": 18.28, "magnetic_order": "none", "dimensions_of_bonding": 3, "is_polar": true, "nearest_neighbours_Å": {"La–O": 2.36, "Cu–As": 2.43, "Cu–Se": 2.56}, "neighbours": {"La1": "4 O at 2.36 Å and 4 Se at 3.34 Å [LaO₄Se₄ square antiprism]", "La2": "4 O at 2.37 Å and 4 As at 3.39 Å [LaO₄As₄ square antiprism]", "Cu": "2 As at 2.43 Å, 2 Se at 2.56 Å and 4 Cu at 2.84 Å [CuAs₂Se₂ tetrahedron, angles 103 to 112°]", "As": "4 Cu at 2.43 Å and 4 La at 3.39 Å", "O": "4 La (2 at 2.36 and 2 at 2.37 Å)", "Se": "4 Cu at 2.56 Å and 4 La at 3.34 Å"}, "shortest_distances_of_other_pairs_Å": {"La–Cu": 3.78, "La–La": 3.79}, "lowest_mixture_of_other_formulas": [{"formula": "La2O2Se", "space_group": "P-3m1", "share_of_atoms": 0.625, "formation_energy_eV_per_atom": -3.395, "structure_is_from": "the Materials Project"}, {"formula": "Cu", "share_of_atoms": 0.237}, {"formula": "CuAs10", "space_group": "P-1", "share_of_atoms": 0.138, "formation_energy_eV_per_atom": -0.011, "structure_is_by_analogy": true}], "energy_above_that_mixture_meV_per_atom": 51}, "notes_on_the_results": {"notes": ["Through its 4 O and 4 Se, La1 shares faces with 4 La, edges with 4 La and 4 Cu, and corners with 4 La and 8 Cu. Through its 4 As and 4 O, La2 shares faces with 4 La, edges with 4 La and 4 Cu, and corners with 4 La and 8 Cu. Through its 2 As and 2 Se, Cu shares edges with 4 La and 4 Cu, and corners with 8 La and 4 Cu (Cu–As/Se–Cu 103 to 112°).", "The formation energy is relative to double hcp La, fcc Cu, black As (not its usual form), O₂ molecules and trigonal Se.", "No lower state came from starting with parallel or opposed spins."]}, "run_times": {"relaxation_and_ground_state": ["The learned potential PET-MAD, first guess at the structure, which DFT may not use (8 atoms): 13 s on 4 vCPUs (Intel Xeon).", "r²SCAN single point, 10 runs: from 12 s (8 atoms, 294 k-points, light settings) to 37 s (16 atoms, 150 k-points, spin-polarised, light settings) on 4 vCPUs (AMD EPYC), summing to 3.5 min.", "r²SCAN single point, 2 runs (16 atoms, spin-polarised, light settings): 18 s (196 k-points) and 26 s (150 k-points) on 16 vCPUs (AMD EPYC).", "r²SCAN relaxation (8 atoms, 294 k-points, 6 steps): 29 s on 4 vCPUs (AMD EPYC).", "r²SCAN relaxation (8 atoms, 576 k-points, 5 steps): 14 s on 16 vCPUs (AMD EPYC).", "r²SCAN single point with band energies (8 atoms, 294 k-points, bands at 148 k-points): 26 s on 4 vCPUs (AMD EPYC).", "Together these used 34 vCPU-minutes."]}}